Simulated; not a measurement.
{"formula": "Na2RaFeV2O8", "space_group": "C2/m", "property": "magnetic ordering temperature, exchange couplings and magnons", "method": {"name": "r²SCAN+U (U = 2.5 eV on Fe and 1 eV on V) fit to collinear orders' energies, with a classical Monte Carlo", "program": "The DFT code and UppASD 6.0.2", "known_error": "On oxides and fluorides with a U it was mostly too low, and came within a quarter of the measured ordering temperature for 7 of 9 in our first test but only 1 of 11 in a second, where it gave 0.1 to 2 times the measured one, and it was far too high for a ferromagnetic iodide."}, "notes": ["These values belong to the calculated collinear order, which may well not be the real one, and another order would have others.", "The couplings are from the energies of collinear orders, with the relaxed crystal held. 10 runs were made, in cells of up to 28 atoms. The k-meshes have 24 points.", "The model leaves out anisotropy, which can hold a collinear order against a small gain.", "The Curie–Weiss temperature is much rougher than an ordering temperature, and can have the wrong sign where couplings compete.", "A coupling's neighbours are the number of such pairs that an atom of its first site has, on average.", "With the same couplings, quantum spins S would have mean-field and Curie–Weiss temperatures (S + 1)/S times as large as these classical ones.", "With a U the couplings and magnons may still be too strong. Classical spins order too low, which can hide that in the temperature.", "The values leave out spin–orbit coupling.", "The remaining notes are on the crystal's structure and ground state.", "Nearly all the compounds of Ra from which the hull is built are copies of like elements' compounds, so a missing competing phase is likelier than usual.", "In our tests on oxides, the gap in r²SCAN with a U missed measured ones by 0.5 eV on average, and was about as often too wide as too narrow.", "r²SCAN+U can choose the wrong magnetic order, or give one to a crystal that really has none.", "With a U, an order of the d orbitals can distort a crystal far more than it really does."], "caution": "Some of these results are doubtful; see the notes after them.", "structure": {"cell": {"a": 9.825, "b": 5.595, "c": 7.167, "beta": 90.02}, "sites": [["Na", "4i", 0.3363, 0, 0.6674], ["Ra", "2a", 0, 0, 0], ["Fe", "2c", 0, 0, 0.5], ["V", "4i", 0.333, 0, 0.2337], ["O", "4i", 0.1701, 0, 0.3179], ["O", "4i", 0.3349, 0, 0.9973], ["O", "8j", 0.0856, 0.2528, 0.6784]], "relaxed_in": "r²SCAN+U (U = 2.5 eV on Fe and 1 eV on V)", "starting_structure": "a guess, made by putting other elements into another crystal's structure, with its cell estimated from like compounds, by learned potentials and a fit to DFT's volumes"}, "values": {"curie_temperature_K": null, "mean_field_temperature_K": null, "curie_weiss_temperature_K": 4.3, "model_keeps_the_order": false, "magnon_bandwidth_meV": null, "mean_spins_with_what_they_induce_μB": {"Fe": 4.0}, "chief_couplings": [{"pair": "Fe–Fe", "distance_Å": 5.6, "neighbours": 2, "J_meV": 0.12}, {"pair": "Fe–Fe", "distance_Å": 5.65, "neighbours": 4, "J_meV": 0.24}, {"pair": "Fe–Fe", "distance_Å": 7.17, "neighbours": 2, "J_meV": -0.03}, {"pair": "Fe–Fe", "distance_Å": 9.09, "neighbours": 4, "J_meV": 0.0}, {"pair": "Fe–Fe", "distance_Å": 9.13, "neighbours": 4, "J_meV": 0.0}]}, "ground_state": {"method": "r²SCAN+U", "program": "dft", "energy_above_hull_meV_per_atom": 0, "magnetic_order": "ferromagnetic", "kind_of_order_is_decided_in_this_method": false}, "notes_on_the_results": {"notes": ["They are fitted to E = −Σ J e·e over pairs of unit vectors, so a positive J favours parallel spins. There are 5 couplings, out to 9.1 Å, which take in those of longer bonds. The fit has no separate term for one bond within that reach, at 9.13 Å, so its coupling is either missing or taken in by others. They have as many terms as there are energies, so nothing tests the fit. One of the orders lies 0.08 meV per spin below the calculated order.", "All of one atom's couplings add up to: Fe +1.12 meV.", "Cooled in UppASD, the model ends in another collinear order, 0.08 meV per spin below this order. That gain is 12.1% of the cooled state's energy. In that state the Fe–Fe pairs at 7.17 Å that are parallel in this order have a mean cosine of −1.00, and the Fe–Fe pairs at 9.13 Å that are parallel in this order have a mean cosine of −1.00.", "In a classical Monte Carlo (UppASD) the cooled state orders at 3.3 K, against 4.9 K in mean field. Since that state isn't the collinear order that was calculated, neither of its temperatures is given as a value.", "The remaining notes are on the crystal's structure and ground state.", "The crystal's relaxation began in space group P-3m1 with 14 atoms in the primitive cell, and didn't keep that symmetry.", "The magnetic order is undecided, since the lowest states are too close to rank with confidence.", "The gap depends on the order: in r²SCAN+U and on the same k-points, another state, with opposed spins and no net moment, has a gap that is 0.07 eV wider."]}, "run_times": {"this_property": ["r²SCAN+U single point, 10 runs (28 atoms, 24 k-points, spin-polarised): 32 s to 1.7 min each on 16 vCPUs (Intel Xeon), summing to 8.1 min.", "UppASD, classical Heisenberg Monte Carlo temperature scan with the model's ground state (1 spin and 8 couplings per cell, supercells of some thousands of spins): 26 s on 16 vCPUs (Intel Xeon).", "Together these used 2.3 vCPU-hours."]}}